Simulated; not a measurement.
{"formula": "Rb6BaCl8", "space_group": "Fm-3m", "property": "effective masses", "method": {"name": "r²SCAN+rVV10 without spin–orbit coupling or phonons, as the bare bands' conductivity masses, averaged over each edge's carriers at 300 K", "program": "The DFT code and BoltzTraP2 26.3.1", "known_error": "We have no test on bands as narrow as its holes', whose masses depend strongly on the functional, and whose real carriers often hop as small polarons, while in our tests the electrons' masses of 12 semiconductors were 8% off HSE06's."}, "notes": ["The distance to the next band is the least at one k-point, among the states within 0.1 eV of the edge.", "Spin–orbit coupling splits a degenerate valence top, and in our tests on nine cubic crystals made the holes' density-of-states mass 1.8 times lighter.", "The remaining notes are on the crystal's structure and ground state.", "The gap of a halide in r²SCAN+rVV10 is typically 25 to 35% too narrow, by our tests."], "values": {"electron_mass_mₑ": 0.46, "electron_density_of_states_mass_mₑ": 0.45, "effective_density_of_conduction_states_at_300_K_per_cm3": 7.6e+18, "conduction_bottom_at": "Γ", "distance_to_the_next_conduction_band_eV": 0.68, "hole_mass_mₑ": 14, "hole_density_of_states_mass_mₑ": 21, "effective_density_of_valence_states_at_300_K_per_cm3": 2.4e+21, "valence_top_at": "Γ", "distance_to_the_next_valence_band_eV": 0.0}, "structure": {"cell": {"a": 13.141}, "sites": [["Rb", "24d", 0, 0.25, 0.25], ["Ba", "4a", 0, 0, 0], ["Cl", "8c", 0.25, 0.25, 0.25], ["Cl", "24e", 0.231, 0, 0]], "relaxed_in": "r²SCAN+rVV10", "starting_structure": "a calculated one from the Alexandria database"}, "ground_state": {"method": "r²SCAN+rVV10", "program": "dft", "energy_above_hull_meV_per_atom": 43, "magnetic_order": "none"}, "notes_on_the_results": {"notes": ["Three bands meet at the valence top, to within 5 meV.", "The interpolation failed our checks on a uniform k-mesh of 125 points, so these masses are from one of 343, with any finer points near the band edges."]}, "run_times": {"this_property": ["r²SCAN+rVV10 single point with band energies (15 atoms, 16 k-points, bands at 10 k-points): 18 s on 4 vCPUs (Intel Xeon).", "r²SCAN+rVV10 single point with band energies, 9 runs (15 atoms, 16 k-points): from 4 s (bands at 20 k-points) to 42 s (bands at 108 k-points) on 16 vCPUs, summing to 2.9 min.", "BoltzTraP2, band interpolation and Boltzmann transport, 2 runs (15 atoms, 19 bands): 5 s (77 irreducible k-points) and 8 s (432 irreducible k-points) on 4 vCPUs (Intel Xeon).", "Together these used 48 vCPU-minutes."]}}